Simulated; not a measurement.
{"formula": "Ca2AuZn3Al4", "space_group": "P-4m2", "property": "Mössbauer parameters", "of": {"nucleus": "197Au"}, "method": {"name": "r²SCAN", "program": "dft", "known_error": "Those of linear gold(I) were 11 to 38% too small, and those of square-planar gold(III) up to 1.9 mm/s off, most of all where the measured one is near zero."}, "notes": ["Spin–orbit coupling is left out, which can move the gradients at and beside Au. In our tests it moved some heavy elements' by next to nothing, and Bi's in Bi₂Se₃ by over half.", "The line was fitted to shifts from −1.47 to +2.45 mm/s, so one outside that range may be further off."], "values": {"sites": {"Au": {"isomer_shift_mm_per_s": null, "quadrupole_splitting_mm_per_s": -0.91, "Vzz_1e21_V_per_m2": -8.54, "asymmetry": 0, "Vzz_axis": "along c"}}}, "structure": {"cell": {"a": 4.201, "c": 10.984}, "sites": [["Ca", "2g", 0, 0.5, 0.2496], ["Au", "1a", 0, 0, 0], ["Zn", "1b", 0.5, 0.5, 0], ["Zn", "2g", 0, 0.5, 0.6385], ["Al", "1c", 0.5, 0.5, 0.5], ["Al", "1d", 0, 0, 0.5], ["Al", "2g", 0, 0.5, 0.8662]], "relaxed_in": "r²SCAN", "starting_structure": "a calculated one from the Alexandria database"}, "ground_state": {"method": "r²SCAN", "program": "dft", "energy_above_hull_meV_per_atom": 54, "magnetic_order": "none"}, "notes_on_the_results": {"notes": ["The parameters are for atoms at rest. Velocities are for the γ ray of 77.3 keV. The splitting has the sign of eQVzz, for the ground level's tabulated quadrupole moment Q of +547 mb (Stone, IAEA, INDC(NDS)-0833, 2021).", "At Au the isomer shift comes out as +4.50 mm/s.", "By Löwdin's projections in the DFT code, Au's d orbitals hold 9.61 electrons, and dxy + dx²−y² − (dxz + dyz)/2 − dz² is +0.02, with z along the axis of Vzz. These counts move charge from anions to cations, so they compare only between sites with like neighbours, and to about 0.03 electron. A positive imbalance makes Vzz more positive, but uneven p orbitals, which aren't counted, often outweigh it.", "The isomer shift is against a source in Pt, from the density at the nucleus by a straight line that is fitted to the measured shifts of 12 sites. It misses those by nearly a fifth of their range, so the shift isn't given as a value."]}, "run_times": {"this_property": ["r²SCAN single point with electric field gradients (10 atoms, 1,960 k-points): 55 s on 4 vCPUs (Intel Xeon).", "r²SCAN single point with electric field gradients on a coarser k-mesh as a check (10 atoms, 968 k-points): 46 s on 4 vCPUs (Intel Xeon).", "r²SCAN single point (10 atoms, 432 k-points): 22 s on 4 vCPUs (AMD EPYC).", "Together these used 8.2 vCPU-minutes."]}}